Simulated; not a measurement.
{"material": "Fm-3m Pd(111) on P-3m1 PtSe₂(0001)", "family": "joints between two conductors", "design": {"substrate": "PtSe2", "film": "Pd", "fit": 1}, "method": "One abrupt interface between two stoichiometric slabs in vacuum, at 0 K, with the film strained to the substrate. Indices are on the axes of each space group's standard setting. Each crystal was relaxed beforehand in r²SCAN+rVV10 in VASP. The learned potential PET-MAD ranked its faces and endings, and with D3 chose the arrangement, and but for magnetic metals and some other magnets set the film's thinning and inner displacements and each slab's far face, which DFT holds as they are. r²SCAN+rVV10 in our DFT code (PAW, 480 eV, dipole correction) relaxed up to 6 Å on each side of the interface, and the same atoms of each slab alone, for up to three pairs of endings. The values are those of the pair with the highest work of separation less the cost of its two cuts, which is the potential's less what the bare slabs gain in DFT.", "check_against_measurements": {"summary": "The works were compared with published values for 30 pairs. The 6 pairs of solid elements, whose values rest on estimated surface energies, were 0.27 J/m² off (root mean square), but the 24 of a metal on a carbide, nitride or boride, mostly measured as liquid drops and then raised by 28% (the median by which the solid metals' calculated surface energies exceed their liquids' measured surface tensions), were 1.3 J/m² too high on average, and their differences hardly beat predicting none (1.15 against 1.26 J/m²). The work functions of 41 faces, nearly all of elements, were 0.31 eV off, and 0.11 eV too low on average. Works between other compounds, and the distance, are unchecked. About a fifth of the library was added after this comparison: most of its magnets, ordered alloys and semimetals, every crystal of over 24 atoms, and those with Pr, Nd or a noble gas.", "properties": {"work of separation": {"bar": "missed, with an error in a change of 1.18 J/m², against a bar of 0.45 and 1.44 for predicting no change", "least_change_taken_as_resolved": "1.45 J/m²"}, "contact potential": {"bar": "missed, with an error in a change of 0.41 eV, against a bar of 0.30 and 0.82 for predicting no change", "least_change_taken_as_resolved": "0.45 eV"}}}, "warnings": ["Nothing tests how far the two crystals would react in time, or whether this interface could be grown. Other faces, endings or oxygen contents can give very different values."], "caution": "Some of these results are doubtful; see the notes after them.", "substrate": {"formula": "PtSe2", "space_group": "P-3m1", "lattice_lengths_A": [3.73, 3.73, 5.346], "face": "(0001)", "cells_in_the_ending": 1, "outer_planes_before_relaxing": "Se, Pt at 1.3 Å, Se at 2.6 Å", "on_the_relaxed_bare_face": "each element's outermost atom lies at a depth of 0.0 Å for Se and 1.3 Å for Pt", "bare_work_function_eV": 4.95}, "film": {"formula": "Pd", "space_group": "Fm-3m", "lattice_lengths_A": [3.897, 3.897, 3.897], "face": "(111)", "cells_in_the_ending": 1, "outer_planes_before_relaxing": "Pd, Pd at 2.3 Å", "note": "The lattice lengths are the unstrained crystal's, and the bare levels the strained film's.", "bare_work_function_eV": 5.34}, "fit": "13 cells of Pd(111) on 7 of PtSe₂(0001), with [4-1-3] along [5-4-10], in 84.4 Å² and 141 atoms; the film is strained by −0.7% and −0.7% in the plane and +0.8% along its normal", "values": {"work_of_separation_J_per_m2": 1.77, "shortest_distance_across_A": 2.38, "contact_potential_eV": 0.4}, "standard_errors": {"contact_potential_eV": 0.17}, "definitions": {"work_of_separation_J_per_m2": "The energy to part the interface into two relaxed slabs, with the film still strained.", "shortest_distance_across_A": "The shortest distance between an atom of the substrate and one of the film.", "contact_potential_eV": "The film's work function less the substrate's, on the bare faces that join.", "standard_errors": "Rough allowances for tied endings, a field in a slab, charge in r²SCAN's bands or a semimetal's gap on the k-mesh. They aren't statistical, and leave out the method's own error."}, "search": ["the learned potential PET-MAD, with D3's dispersion, relaxed 32 placings, and has a work of separation of 1.88 J/m² for this one", "PtSe₂ ends, before relaxing and in one cell of its face, in Se, Pt at 1.3 Å, Se at 2.6 Å"], "other_endings": [], "bonding": "shortest distance across 2.38 Å (Pd–Se, the film's atom first); contacts within 1.17 times their covalent radii and 0.7 Å of both atoms' shortest: Pd–Se 15.4 per nm² at 2.38–3.01 Å", "structure": {"cell_A": [[-1.865, 9.692, 0.0], [-7.461, -6.461, 0.0], [0.0, 0.0, 40.32]], "symbols": "Se Pt Se Se Pt Se Se Pt Se Se Pt Se Se Pt Se Se Pt Se Se Pt Se Se Pt Se Se Pt Se Se Pt Se Se Pt Se Se Pt Se Se Pt Se Se Pt Se Se Pt Se Se Pt Se Se Pt Se Se Pt Se Se Pt Se Se Pt Se Se Pt Se Pd Pd Pd Pd Pd Pd Pd Pd Pd Pd Pd Pd Pd Pd Pd Pd Pd Pd Pd Pd Pd Pd Pd Pd Pd Pd Pd Pd Pd Pd Pd Pd Pd Pd Pd Pd Pd Pd Pd Pd Pd Pd Pd Pd Pd Pd Pd Pd Pd Pd Pd Pd Pd Pd Pd Pd Pd Pd Pd Pd Pd Pd Pd Pd Pd Pd Pd Pd Pd Pd Pd Pd Pd Pd Pd Pd Pd Pd", "substrate_atoms": 63, "positions_from_the_learned_potential_A": [[-3.72, -2.15, 6.87], [-5.59, -3.23, 8.17], [-5.59, -1.08, 9.46], [-3.73, -2.15, 12.16], [-5.6, -3.23, 13.46], [-5.6, -1.08, 14.76], [-3.73, -2.16, 17.27], [-5.6, -3.24, 18.61], [-5.55, -1.1, 19.9], [-5.59, 1.08, 6.87], [-7.46, -0.0, 8.17], [-7.46, 2.15, 9.46], [-5.6, 1.08, 12.16], [-7.46, -0.0, 13.46], [-7.46, 2.15, 14.76], [-5.61, 1.1, 17.38], [-7.45, 0.01, 18.69], [-7.46, 2.15, 20.13], [-1.86, 1.08, 6.87], [-3.72, -0.0, 8.17], [-3.73, 2.15, 9.46], [-1.87, 1.08, 12.16], [-3.73, -0.0, 13.46], [-3.73, 2.15, 14.76], [-1.85, 1.1, 17.38], [-3.73, 0.01, 18.61], [-3.72, 2.16, 20.05], [-3.72, 4.31, 6.87], [-5.59, 3.23, 8.17], [-5.59, 5.38, 9.46], [-3.73, 4.31, 12.16], [-5.6, 3.23, 13.46], [-5.6, 5.38, 14.76], [-3.7, 4.28, 17.37], [-5.6, 3.22, 18.69], [-5.59, 5.42, 19.9], [-7.46, 4.31, 6.87], [-9.32, 3.23, 8.17], [-7.46, -4.31, 9.46], [-7.46, 4.31, 12.16], [0.0, 0.0, 13.46], [-7.46, -4.31, 14.76], [-7.47, 4.27, 17.39], [-9.31, 3.22, 18.7], [-7.47, -4.32, 20.06], [-7.46, -2.15, 6.87], [-1.86, 3.23, 8.17], [-1.86, 5.38, 9.46], [-7.46, -2.15, 12.16], [-1.87, 3.23, 13.46], [-1.87, 5.38, 14.76], [-7.49, -2.17, 17.38], [-1.86, 3.23, 18.72], [-1.85, 5.37, 20.05], [-1.86, 7.54, 6.87], [-3.72, 6.46, 8.17], [-1.86, -1.08, 9.46], [-1.87, 7.54, 12.16], [-3.73, 6.46, 13.46], [-1.87, -1.08, 14.76], [-1.83, 7.54, 17.38], [-3.72, 6.45, 18.61], [-1.9, -1.11, 19.89], [-5.28, -4.39, 33.45], [-5.13, -2.82, 31.18], [-4.99, -1.25, 28.94], [-5.28, -4.4, 26.69], [-5.13, -2.83, 24.44], [-6.55, -3.49, 22.18], [-5.99, 2.81, 33.45], [-5.85, 4.38, 31.18], [-5.71, 5.96, 28.94], [-5.99, 2.81, 26.7], [-5.84, 4.37, 24.44], [-7.27, 3.71, 22.18], [-4.41, 5.05, 33.45], [-4.27, 6.62, 31.18], [-2.26, -1.5, 28.94], [-4.41, 5.05, 26.69], [-4.27, 6.62, 24.44], [-5.7, 5.94, 22.21], [-4.85, 0.33, 33.45], [-4.7, 1.9, 31.18], [-4.56, 3.47, 28.94], [-4.85, 0.32, 26.69], [-4.71, 1.89, 24.45], [-6.16, 1.23, 22.18], [-3.27, 2.56, 33.45], [-3.12, 4.14, 31.18], [-2.98, 5.71, 28.94], [-3.27, 2.56, 26.69], [-3.12, 4.12, 24.43], [-4.56, 3.45, 22.13], [-1.69, 4.8, 33.45], [-1.54, 6.37, 31.18], [-8.86, 1.49, 28.94], [-1.69, 4.8, 26.69], [-1.55, 6.38, 24.45], [-2.99, 5.72, 22.19], [-3.7, -2.16, 33.45], [-3.55, -0.59, 31.18], [-3.41, 0.99, 28.94], [-3.7, -2.16, 26.7], [-3.57, -0.59, 24.44], [-5.01, -1.25, 22.21], [-2.12, 0.08, 33.45], [-1.97, 1.65, 31.18], [-1.83, 3.23, 28.94], [-2.13, 0.08, 26.69], [-1.97, 1.65, 24.43], [-3.42, 0.97, 22.18], [-0.54, 2.32, 33.45], [-7.86, -2.57, 31.18], [-7.72, -1.0, 28.94], [-0.54, 2.31, 26.69], [-7.87, -2.57, 24.43], [-1.83, 3.22, 22.12], [-6.42, -1.91, 33.45], [-6.28, -0.34, 31.18], [-6.14, 1.24, 28.94], [-6.43, -1.92, 26.69], [-6.31, -0.35, 24.44], [-7.73, -1.0, 22.12], [-2.84, 7.29, 33.45], [-2.69, 8.86, 31.18], [-0.69, 0.74, 28.94], [-2.84, 7.29, 26.7], [-2.69, 8.88, 24.44], [-2.26, -1.48, 22.21], [-8.72, 3.06, 33.45], [-6.71, -5.06, 31.18], [-6.57, -3.48, 28.94], [-8.72, 3.06, 26.7], [-6.7, -5.06, 24.45], [-0.67, 0.75, 22.13], [-7.57, 0.58, 33.45], [-7.43, 2.15, 31.18], [-7.29, 3.72, 28.94], [-7.57, 0.57, 26.7], [-7.43, 2.15, 24.47], [-8.87, 1.5, 22.18]], "relaxed_positions_A": [[-3.72, -2.15, 6.87], [-5.59, -3.23, 8.17], [-5.59, -1.08, 9.46], [-3.73, -2.15, 12.16], [-5.6, -3.23, 13.46], [-5.6, -1.08, 14.76], [-3.73, -2.17, 17.25], [-5.6, -3.25, 18.58], [-5.57, -1.11, 19.88], [-5.59, 1.08, 6.87], [-7.46, -0.0, 8.17], [-7.46, 2.15, 9.46], [-5.6, 1.08, 12.16], [-7.46, 0.0, 13.46], [-7.46, 2.15, 14.76], [-5.62, 1.08, 17.34], [-7.46, -0.0, 18.64], [-7.46, 2.15, 20.09], [-1.86, 1.08, 6.87], [-3.72, -0.0, 8.17], [-3.73, 2.15, 9.46], [-1.87, 1.08, 12.16], [-3.73, 0.0, 13.46], [-3.73, 2.15, 14.76], [-1.86, 1.1, 17.35], [-3.74, -0.01, 18.57], [-3.74, 2.14, 20.03], [-3.72, 4.31, 6.87], [-5.59, 3.23, 8.17], [-5.59, 5.38, 9.46], [-3.73, 4.31, 12.16], [-5.6, 3.23, 13.46], [-5.6, 5.38, 14.76], [-3.7, 4.27, 17.34], [-5.6, 3.21, 18.63], [-5.59, 5.4, 19.87], [-7.46, 4.31, 6.87], [-9.32, 3.23, 8.17], [-7.46, -4.31, 9.46], [-7.46, 4.31, 12.16], [0.0, 0.0, 13.46], [-7.46, -4.31, 14.76], [-7.47, 4.27, 17.35], [-9.32, 3.22, 18.64], [-7.46, -4.33, 20.04], [-7.46, -2.15, 6.87], [-1.86, 3.23, 8.17], [-1.86, 5.38, 9.46], [-7.46, -2.15, 12.16], [-1.87, 3.23, 13.46], [-1.87, 5.38, 14.76], [-7.49, -2.18, 17.35], [-1.87, 3.22, 18.69], [-1.86, 5.38, 20.02], [-1.86, 7.54, 6.87], [-3.72, 6.46, 8.17], [-1.86, -1.08, 9.46], [-1.87, 7.54, 12.16], [-3.73, 6.46, 13.46], [-1.87, -1.08, 14.76], [-1.83, 7.53, 17.35], [-3.72, 6.45, 18.57], [-1.89, -1.11, 19.87], [-5.31, -4.34, 33.49], [-5.16, -2.77, 31.22], [-5.02, -1.19, 28.97], [-5.29, -4.38, 26.71], [-5.14, -2.84, 24.44], [-6.55, -3.51, 22.19], [-6.02, 2.87, 33.49], [-5.88, 4.44, 31.22], [-5.74, 6.01, 28.97], [-6.0, 2.83, 26.72], [-5.84, 4.36, 24.45], [-7.27, 3.69, 22.17], [-4.45, 5.1, 33.49], [-4.3, 6.67, 31.22], [-2.3, -1.44, 28.97], [-4.43, 5.07, 26.71], [-4.27, 6.62, 24.45], [-5.69, 5.94, 22.19], [-4.88, 0.38, 33.49], [-4.73, 1.95, 31.22], [-4.59, 3.53, 28.97], [-4.86, 0.34, 26.71], [-4.71, 1.89, 24.46], [-6.15, 1.23, 22.17], [-3.3, 2.62, 33.49], [-3.15, 4.19, 31.22], [-3.01, 5.76, 28.97], [-3.28, 2.58, 26.72], [-3.13, 4.12, 24.47], [-4.54, 3.45, 22.13], [-1.72, 4.85, 33.49], [-1.58, 6.43, 31.22], [-8.9, 1.54, 28.97], [-1.7, 4.82, 26.72], [-1.54, 6.37, 24.47], [-2.97, 5.71, 22.2], [-3.73, -2.1, 33.49], [-3.58, -0.53, 31.22], [-3.44, 1.04, 28.97], [-3.71, -2.14, 26.7], [-3.57, -0.59, 24.44], [-4.99, -1.26, 22.19], [-2.15, 0.13, 33.49], [-2.01, 1.7, 31.22], [-1.87, 3.28, 28.97], [-2.14, 0.09, 26.71], [-1.98, 1.64, 24.46], [-3.42, 0.98, 22.18], [-0.57, 2.37, 33.49], [-7.89, -2.52, 31.22], [-7.75, -0.95, 28.97], [-0.56, 2.33, 26.72], [-7.87, -2.58, 24.46], [-1.82, 3.21, 22.17], [-6.46, -1.85, 33.49], [-6.31, -0.28, 31.22], [-6.17, 1.29, 28.97], [-6.43, -1.9, 26.71], [-6.3, -0.35, 24.45], [-7.72, -1.01, 22.12], [-2.87, 7.34, 33.49], [-2.72, 8.91, 31.22], [-0.72, 0.79, 28.97], [-2.85, 7.3, 26.71], [-2.69, 8.86, 24.46], [-2.25, -1.5, 22.2], [-8.75, 3.12, 33.49], [-6.74, -5.01, 31.22], [-6.6, -3.43, 28.97], [-8.74, 3.08, 26.73], [-6.72, -5.08, 24.47], [-0.68, 0.73, 22.13], [-7.6, 0.63, 33.49], [-7.46, 2.2, 31.22], [-7.32, 3.78, 28.97], [-7.58, 0.59, 26.73], [-7.43, 2.14, 24.48], [-8.85, 1.49, 22.18]], "largest_force_eV_per_A": 0.011}, "notes_on_the_results": {"warnings": ["PtSe₂ has few states at its Fermi level, which its faces, strain or doping can therefore move, and it's calculated without spin–orbit coupling. On this k-mesh its slab shows a gap of 0.35 eV, within which that level is unsure, and the standard errors allow half of it.", "The calculated cell of PtSe₂ differs in shape from its measured one by over 5%, so the fit and the strains may not be the real crystal's."]}, "run_times": ["structure search with the learned potential PET-MAD and D3 (141 atoms): 226 s on 16 vCPUs (AMD EPYC).", "r²SCAN+rVV10 relaxation of a slab in our DFT code, 3 runs (63 to 141 atoms): 61 to 460 s each on 16 vCPUs (Intel Xeon).", "r²SCAN+rVV10 single point of a slab in our DFT code (141 atoms): 567 s on 60 vCPUs (AMD EPYC).", "r²SCAN+rVV10 single point of a slab in our DFT code, 2 runs (63 to 78 atoms): 333 to 386 s each on 16 vCPUs (Intel Xeon)."]}